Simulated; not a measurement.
{"formula": "CoZn", "space_group": "P4/mmm", "property": "magnetic moments under pressure", "method": {"name": "r²SCAN, from cells of slightly less and more volume with the shape and atoms relaxed, at 0 K", "program": "dft", "known_error": "In our tests of r²SCAN on three strongly magnetic metals, the net moment's fall with pressure was within 12% of the measured one in two of them, but three times too small in YFe₂, and in 29 crystals whose d ln m/d ln V was 1 or more, another meta-GGA found no magnetic order in half, and typically differed by a factor of two in the rest."}, "notes": ["The remaining notes are on the crystal's structure and ground state.", "r²SCAN puts the magnetic metals Cr, Fe and Co too low in energy beside many of their compounds, so one that has been made can seem unstable, most of all where that element is among its competing phases.", "r²SCAN can give a metal moments that are too large, or that the real one lacks, and can choose the wrong order."], "caution": "Some of these results are doubtful; see the notes after them.", "values": {"log_moment_slope_with_log_volume": 0.74, "hydrostatic_bulk_modulus_GPa": 152}, "structure": {"cell": {"a": 2.513, "c": 3.815}, "sites": [["Co", "1a", 0, 0, 0], ["Zn", "1d", 0.5, 0.5, 0.5]], "relaxed_in": "r²SCAN", "starting_structure": "a calculated one from the Alexandria database"}, "ground_state": {"method": "r²SCAN", "program": "dft", "energy_above_hull_meV_per_atom": 71, "magnetic_order": "antiferromagnetic"}, "notes_on_the_results": {"notes": ["With 2% less and more volume (steps of 0.02 in ln V), and the shape and atoms relaxed, in the same magnetic order, the pressure changes by +3.18 and −2.89 GPa, which is a bulk modulus of 152 GPa. Each 1% of volume changes a by 0.29% and c by 0.42%.", "The integral of the spin density's size, which is 0.98 μB per atom, changes by −1.50% when squeezed and by +1.45% when stretched, so d ln m/d ln V is 0.74.", "Its elastic constants didn't settle whether the structure is mechanically stable, and these results are for it with its symmetry kept.", "The remaining notes are on the crystal's structure and ground state.", "Another structure of this formula, one from Alexandria in space group P4/nmm, lies 9 meV per atom below the crystal."]}, "run_times": {"this_property": ["r²SCAN relaxation in a fixed cell, 5 runs (4 atoms, 4,056 k-points, spin-polarised, 1 step): 11 to 25 s each on 16 vCPUs (Intel Xeon), summing to 70 s."]}}